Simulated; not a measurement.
{"formula": "Na3Sn2ClF6", "space_group": "R-3c", "property": "orbital make-up of the electronic states", "method": {"name": "r²SCAN, with Löwdin's projections of the states", "program": "our DFT code", "known_error": "In our tests on 61 crystals, our DFT code and VASP agreed within 0.05 eV on a centre and 1 point on a share nine times in ten, but another choice of orbitals often changes a share by 10 to 60% of itself, and typically moves a centre by 0.1 eV, or by 0.3 for an early metal's d and 0.7 for a metal's p."}, "notes": ["Our DFT code projects the states on free atoms' orbitals, made orthogonal by Löwdin's method, and our own script averages over energy, so counts and shares are approximate.", "A shell's centre is the mean energy of the middle 80% of its filled states, over all its element's atoms, and its marks are the means around their 10% and 90% points. Its count includes its share of the bonds, so a formally empty shell has one too.", "What a shell has below the lowest energy that is counted, as in the 2s bands of N, O and F, is left out, so its count can be short.", "Energies are from the valence-band top, and states are counted down to −12 eV, or −17 for Sn 5s. A shell may have gaps between its marks, so its centre is a mean and needn't be a level. Weight in a distant band can pull a mark far out, and the centre too.", "The shares of the highest filled and the lowest empty state are means over any states that are degenerate with them. Those within 0.3 eV can differ, since a flatter band nearby can outweigh that state.", "The rest of the states lies in shells that aren't named, such as most elements' outer s, or in no orbital, as between the atoms. Most metals' empty p shells aren't projected on, so their neighbours' counts and shares take in part of that weight.", "These states are calculated without spin–orbit coupling, which would split Sn 5p.", "The remaining notes are on the crystal's structure and ground state.", "The gap of a halide in r²SCAN is typically 25 to 35% too narrow, by our tests."], "structure": {"cell": {"a": 5.722, "c": 42.993}, "sites": [["Na", "6b", 0, 0, 0], ["Na", "12c", 0, 0, 0.1844], ["Sn", "12c", 0, 0, 0.1081], ["Cl", "6a", 0, 0, 0.25], ["F", "36f", 0.0434, 0.418, 0.3069]], "relaxed_in": "r²SCAN", "starting_structure": "a calculated one from the Materials Cloud three-dimensional crystals database, as copied in the data set Massive Atomic Diversity"}, "values": {"filled_shells": {"Sn 5s": {"electrons_per_atom": 1.6, "centre_eV": -3.52, "lower_mark_eV": -6.9, "upper_mark_eV": -0.3}, "Sn 5p": {"electrons_per_atom": 1.0, "centre_eV": -3.05, "lower_mark_eV": -4.8, "upper_mark_eV": -0.5}, "Cl 3p": {"electrons_per_atom": 5.6, "centre_eV": -1.38, "lower_mark_eV": -2.6, "upper_mark_eV": -0.3}, "F 2p": {"electrons_per_atom": 5.7, "centre_eV": -3.84, "lower_mark_eV": -5.4, "upper_mark_eV": -2.9}}, "shares_within_0.3_eV_of_the_valence_band_top_percent": {"Cl 3p": 52, "Sn 5s": 28, "F 2p": 10, "Sn 5p": 8, "the rest": 1}, "shares_within_0.3_eV_of_the_conduction_band_bottom_percent": {"Sn 5p": 78, "F 2p": 10, "Cl 3p": 1, "Sn 5s": 1, "the rest": 10}, "shares_of_the_highest_filled_state_percent": {"Cl 3p": 57, "Sn 5s": 26, "F 2p": 9, "Sn 5p": 7, "the rest": 1}, "shares_of_the_lowest_empty_state_percent": {"Sn 5p": 79, "F 2p": 10, "the rest": 11}}, "ground_state": {"method": "r²SCAN", "program": "our DFT code", "energy_above_hull_meV_per_atom": 0, "magnetic_order": "none"}, "run_times": {"this_property": ["Our DFT code, r²SCAN single point with density of states (24 atoms, 5×5×5 k-mesh, 11×11×11 k-mesh for the density of states): 37 s on 16 vCPUs (AMD EPYC)."]}}